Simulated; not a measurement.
{"formula": "Cd2SnO4", "space_group": "Pbam", "property": "the gap in a hybrid made for molecules, with unscreened exchange at long range", "method": {"name": "a long-range corrected hybrid, starting from the crystal as relaxed in r²SCAN", "program": "dft", "settings": {"hybrid": "CAM-B3LYP"}, "run_in": "CAM-B3LYP", "as_run": ["The DFT code calculated the crystal as relaxed in r²SCAN, with no atom moved, in CAM-B3LYP, which has 19% exact exchange at short range and 65% at long range, with parameters fitted to molecules."], "in_general": "CAM-B3LYP (Yanai et al., 2004) and LC-ωPBE (Vydrov and Scuseria, 2006) lack a crystal's screening. Spin–orbit coupling and zero-point motion are left out. Allowing for those, in our tests CAM-B3LYP's gaps were 1 to 3 eV too wide in semiconductors and main-group oxides, and LC-ωPBE's 4 to 5, reaching 5 and 7 with partly filled d shells. CAM-B3LYP was within about 1 eV in alkali halides and alkaline-earth fluorides. The DFT code gives the levels and the moments. Our own scripts find the band edges, taking levels between the k-mesh's points from a like hybrid of shorter range."}, "notes": ["The DFT code calculated the crystal as relaxed in r²SCAN, with no atom moved, in CAM-B3LYP, which has 19% exact exchange at short range and 65% at long range, with parameters fitted to molecules."], "structure": {"cell": {"a": 5.586, "b": 9.935, "c": 3.2}, "sites": [["Cd", "4g", 0.06, 0.3233, 0], ["Sn", "2b", 0, 0, 0.5], ["O", "4g", 0.2343, 0.0408, 0], ["O", "4h", 0.1361, 0.8082, 0.5]], "relaxed_in": "r²SCAN", "starting_structure": "a measured one from the Crystallography Open Database"}, "values": {"band_gap_by_CAM-B3LYP_in_eV": 5.02}, "notes_on_the_results": {"notes": ["Band gap (CAM-B3LYP): 5.02 eV, indirect, from the zone-boundary point k = (0, 0, 0.5) to Γ. The least direct gap is 5.06 eV, at Γ. r²SCAN's own gap is 1.13 eV, and its least direct gap is 1.15 eV. Here k is in the reciprocal axes of the conventional cell."]}, "run_times": {"this_calculation": ["CAM-B3LYP single point (14 atoms, 135 k-points): 80 s on 16 vCPUs (AMD EPYC).", "The DFT code, double-range-separated hybrid single point with band energies (14 atoms, 135 k-points, bands at 7 k-points): 2.9 min on 16 vCPUs (Intel Xeon).", "Together these used 68 vCPU-minutes."]}}